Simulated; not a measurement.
{"material": "amorphous Si₀.₉Pr₀.₁O₁.₉₅ on GaN", "family": "amorphous insulators on GaN and silicon carbide", "design": {"channel": "GaN", "host": "Si", "guest": "Pr", "share": 0.1, "nitrogen": 0}, "what": "one cell of amorphous Si₀.₉Pr₀.₁O₁.₉₅", "formula": "Pr4O76Si35", "method": "Quenched from the melt with the learned potential PET-MAD, which also gave the vibrations, and relaxed with its cell in r²SCAN (our DFT code). The gap with vibrations is from one snapshot, so its difference from the gap at rest is noisy. A gap is at Γ. It passes over one filled level for every 20 anions, and up to as many empty ones that are spread over fewer than ten atoms. The optical permittivity is from r²SCAN in VASP.", "check_against_measurements": {"summary": "Barriers for holes were compared with 18 photoemission values from three groups, mostly of simple oxides on GaN. A change of insulator within one group's values was 0.63 eV off, against 1.03 eV for predicting no change, but among the metal oxides alone it was hardly better than predicting no change. Barriers for electrons failed the same check (1.6 eV off, no better than no change), and oxynitrides, the interface's own dipole and the other properties are unchecked.", "properties": {"barrier for holes": {"bar": "missed, with an error in a change of 0.63 eV, where 0.5 was allowed and predicting no change gives 1.03", "least_change_taken_as_resolved": "0.65 eV"}}, "failed": {"barrier for electrons": "an error in a change of 1.63 eV, against a bar of 0.50 and 1.60 for predicting no change"}}, "known_limit": "Against 12 measured cases on GaN and SiC, ten of this method's conduction edges were within about 0.8 eV, as often high as low. MgO's was about 3 eV too low, and that of an oxide of Al and Ti 1.5 eV too high. So a change in the barrier for electrons between insulators was no better than predicting none. Where our DFT code holds a lanthanide's 4f shell in the core, it uses pslibrary's PAW files with an added f projector. That projector was set by agreement with VASP, so a repeat in VASP isn't wholly independent.", "caveats": ["The learned potential treated Pr as La. DFT has Pr with its 4f shell in the core, so the edges leave out any 4f levels.", "By our own rule, a cell is partly crystallised if its cations' strongest Bragg peak is over half a perfect crystal's. Glassy ones have 0.15 to 0.4 of it, and some lie between.", "The hybrid's gaps of these glasses can miss those of real films by about 2 eV either way. Silica's is 9.9 eV against a measured 8.9 (Afanas'ev and Stesmans, 2000), and MgO's barriers on GaN are 2.3 eV for holes and 0.1 for electrons, against a measured 1.2 and 2.8 (Supardan and colleagues, 2019)."], "quench_ps": 13.8, "partly_crystallised": false, "density_g_cm3": 2.718, "optical_permittivity_zz": 2.32, "gap_ev": {"r2scan": 5.189, "hse06": 6.284, "dielectric_dependent_pbe0": 8.854, "dielectric_dependent_pbe0_with_vibrations": 8.954}, "cations": {"Pr": {"anions_around": 6.25, "median_bond_angstrom": 2.484}, "Si": {"anions_around": 4.0, "median_bond_angstrom": 1.625}}, "largest_force_left_ev_angstrom": 0.021, "structure_from_learned_potential": {"lattice_angstrom": [[11.947, 0.0, 0.0], [0.0, 11.947, 0.0], [0.0, 0.0, 11.947]], "sites_fractional": [["Si", 0.0308, 0.5083, 0.4602], ["O", 0.4165, 0.9763, 0.1345], ["O", 0.9095, 0.4399, 0.7772], ["O", 0.3941, 0.7186, 0.615], ["O", 0.4159, 0.5351, 0.5085], ["O", 0.2825, 0.9138, 0.77], ["Si", 0.1942, 0.58, 0.0121], ["Pr", 0.0526, 0.2451, 0.382], ["O", 0.0215, 0.6407, 0.7447], ["Si", 0.6626, 0.078, 0.5144], ["O", 0.207, 0.6146, 0.6443], ["O", 0.9184, 0.4444, 0.4145], ["Si", 0.2649, 0.7175, 0.578], ["Si", 0.3225, 0.953, 0.8941], ["O", 0.1026, 0.0491, 0.2594], ["O", 0.5975, 0.5149, 0.9107], ["O", 0.2957, 0.6498, 0.0651], ["Si", 0.0171, 0.624, 0.1765], ["O", 0.8024, 0.1598, 0.7262], ["O", 0.6771, 0.9722, 0.2169], ["Si", 0.0153, 0.6773, 0.8748], ["Si", 0.6822, 0.4104, 0.9029], ["O", 0.321, 0.251, 0.663], ["O", 0.0849, 0.8476, 0.3667], ["Si", 0.9196, 0.4542, 0.9117], ["Si", 0.9422, 0.8389, 0.0412], ["O", 0.421, 0.2204, 0.4721], ["O", 0.9584, 0.7317, 0.1223], ["O", 0.8006, 0.4261, 0.9674], ["O", 0.5562, 0.323, 0.3305], ["O", 0.6087, 0.1054, 0.6395], ["O", 0.0232, 0.3746, 0.946], ["O", 0.0786, 0.1436, 0.0682], ["O", 0.2095, 0.2202, 0.4678], ["Si", 0.2341, 0.9584, 0.6542], ["Si", 0.3929, 0.7101, 0.9888], ["O", 0.7527, 0.6715, 0.4369], ["O", 0.0946, 0.5494, 0.0968], ["O", 0.2378, 0.6915, 0.4419], ["Si", 0.3106, 0.1847, 0.5482], ["Si", 0.531, 0.6244, 0.173], ["O", 0.7013, 0.3936, 0.7671], ["Si", 0.025, 0.0446, 0.1462], ["O", 0.1103, 0.0142, 0.6763], ["O", 0.1168, 0.6615, 0.2628], ["O", 0.0375, 0.9275, 0.0798], ["Si", 0.4166, 0.1081, 0.1267], ["Pr", 0.4257, 0.2242, 0.8102], ["O", 0.9124, 0.953, 0.596], ["O", 0.211, 0.8414, 0.5867], ["Pr", 0.4933, 0.9172, 0.2977], ["Si", 0.7754, 0.0042, 0.1345], ["Si", 0.1972, 0.1427, 0.001], ["Si", 0.6352, 0.1636, 0.9863], ["O", 0.0389, 0.4793, 0.5923], ["Si", 0.4731, 0.5156, 0.8477], ["O", 0.7056, 0.9493, 0.5198], ["O", 0.5539, 0.7688, 0.4001], ["Si", 0.8441, 0.2077, 0.6065], ["Si", 0.8064, 0.4354, 0.6911], ["Si", 0.7886, 0.9018, 0.6191], ["O", 0.5561, 0.4856, 0.1734], ["Si", 0.1139, 0.7188, 0.3841], ["O", 0.8218, 0.8984, 0.0563], ["O", 0.9721, 0.1667, 0.5812], ["O", 0.2132, 0.0187, 0.9489], ["O", 0.1435, 0.6629, 0.917], ["O", 0.3028, 0.17, 0.0829], ["O", 0.5999, 0.5344, 0.3793], ["O", 0.6013, 0.6553, 0.5938], ["O", 0.3094, 0.0489, 0.5854], ["O", 0.646, 0.6783, 0.227], ["O", 0.8952, 0.0578, 0.185], ["O", 0.5084, 0.6955, 0.0594], ["O", 0.7497, 0.4105, 0.2678], ["O", 0.9651, 0.7978, 0.9117], ["Si", 0.6195, 0.437, 0.2864], ["O", 0.2294, 0.4568, 0.9705], ["O", 0.407, 0.6298, 0.8809], ["Si", 0.6359, 0.6701, 0.3643], ["O", 0.4842, 0.5267, 0.7136], ["O", 0.6278, 0.1093, 0.8589], ["O", 0.7384, 0.9525, 0.736], ["O", 0.9528, 0.3217, 0.2409], ["O", 0.7902, 0.5511, 0.6265], ["O", 0.4135, 0.048, 0.8799], ["O", 0.7709, 0.1592, 0.5025], ["O", 0.4205, 0.3969, 0.8755], ["O", 0.9184, 0.5476, 0.225], ["O", 0.5192, 0.1581, 0.0523], ["O", 0.2842, 0.9541, 0.3585], ["O", 0.3595, 0.8358, 0.9548], ["O", 0.4235, 0.6409, 0.2526], ["Si", 0.1538, 0.9666, 0.3605], ["Si", 0.1507, 0.3761, 0.896], ["O", 0.5815, 0.1004, 0.4089], ["O", 0.0229, 0.6459, 0.4542], ["O", 0.4395, 0.152, 0.2569], ["O", 0.1986, 0.2465, 0.9055], ["Si", 0.8838, 0.4283, 0.28], ["O", 0.6372, 0.295, 0.9545], ["Si", 0.0185, 0.035, 0.5811], ["Si", 0.7335, 0.6601, 0.5712], ["Si", 0.4989, 0.2049, 0.3649], ["Pr", 0.3283, 0.5185, 0.354], ["O", 0.1447, 0.441, 0.7754], ["O", 0.9381, 0.5851, 0.9373], ["O", 0.1343, 0.4515, 0.394], ["O", 0.738, 0.1061, 0.0474], ["Si", 0.6935, 0.0794, 0.7468], ["O", 0.0807, 0.0324, 0.4614], ["O", 0.8342, 0.3399, 0.6001], ["Si", 0.475, 0.6068, 0.6059], ["Si", 0.1032, 0.5422, 0.6932], ["O", 0.7904, 0.7691, 0.6286]]}, "structure_after_r2scan": {"lattice_angstrom": [[11.528, 0.118, 0.085], [0.118, 11.673, 0.625], [0.085, 0.625, 12.576]], "sites_fractional": [["Si", 0.048, 0.5044, 0.4862], ["O", 0.402, 0.942, 0.1625], ["O", 0.894, 0.4358, 0.7821], ["O", 0.3941, 0.7486, 0.6096], ["O", 0.4592, 0.543, 0.5632], ["O", 0.2666, 0.9267, 0.7678], ["Si", 0.1891, 0.5809, 0.0336], ["Pr", 0.1374, 0.2757, 0.3638], ["O", 0.0104, 0.6507, 0.7611], ["Si", 0.6406, 0.0845, 0.5221], ["O", 0.2045, 0.6367, 0.6577], ["O", 0.947, 0.4269, 0.4413], ["Si", 0.2601, 0.7399, 0.5814], ["Si", 0.33, 0.9693, 0.8715], ["O", 0.114, 0.0286, 0.2405], ["O", 0.5726, 0.4829, 0.9286], ["O", 0.2815, 0.6751, 0.0609], ["Si", 0.0243, 0.6257, 0.2003], ["O", 0.8033, 0.1446, 0.705], ["O", 0.6721, 0.9647, 0.2288], ["Si", 0.9877, 0.6729, 0.8862], ["Si", 0.6609, 0.3827, 0.9005], ["O", 0.4226, 0.2629, 0.5827], ["O", 0.0774, 0.86, 0.3906], ["Si", 0.9003, 0.4422, 0.9109], ["Si", 0.9328, 0.8325, 0.0432], ["O", 0.353, 0.2145, 0.3964], ["O", 0.9553, 0.7153, 0.1193], ["O", 0.7833, 0.3825, 0.9607], ["O", 0.5526, 0.3065, 0.3182], ["O", 0.6006, 0.0825, 0.6498], ["O", 0.0189, 0.3807, 0.9543], ["O", 0.0766, 0.1365, 0.0579], ["O", 0.1942, 0.2473, 0.5348], ["Si", 0.2298, 0.9756, 0.6498], ["Si", 0.3924, 0.717, 0.9861], ["O", 0.7336, 0.6625, 0.4275], ["O", 0.1103, 0.5438, 0.1384], ["O", 0.2374, 0.7061, 0.4563], ["Si", 0.322, 0.1953, 0.5333], ["Si", 0.5332, 0.6065, 0.167], ["O", 0.6772, 0.3938, 0.7687], ["Si", 0.0262, 0.0317, 0.14], ["O", 0.1061, 0.0447, 0.6512], ["O", 0.1123, 0.6892, 0.2752], ["O", 0.0326, 0.9194, 0.0732], ["Si", 0.4163, 0.0741, 0.1251], ["Pr", 0.461, 0.2496, 0.7573], ["O", 0.9253, 0.9704, 0.5591], ["O", 0.201, 0.8642, 0.5877], ["Pr", 0.4926, 0.9079, 0.3171], ["Si", 0.7701, 0.9951, 0.1414], ["Si", 0.2032, 0.1417, 0.9997], ["Si", 0.6286, 0.1193, 0.967], ["O", 0.0484, 0.4891, 0.6155], ["Si", 0.4658, 0.5289, 0.8465], ["O", 0.7045, 0.9612, 0.5112], ["O", 0.502, 0.7151, 0.3956], ["Si", 0.8282, 0.2197, 0.5902], ["Si", 0.7907, 0.4384, 0.6966], ["Si", 0.8072, 0.9051, 0.5911], ["O", 0.6058, 0.4806, 0.17], ["Si", 0.1091, 0.7265, 0.3945], ["O", 0.8082, 0.8884, 0.0703], ["O", 0.956, 0.1908, 0.5439], ["O", 0.2293, 0.0249, 0.9451], ["O", 0.1122, 0.6471, 0.9398], ["O", 0.3027, 0.1528, 0.0892], ["O", 0.5898, 0.5068, 0.3766], ["O", 0.6121, 0.7195, 0.5882], ["O", 0.3237, 0.0594, 0.5843], ["O", 0.6263, 0.6813, 0.2321], ["O", 0.8938, 0.0435, 0.1828], ["O", 0.5095, 0.6848, 0.0552], ["O", 0.7667, 0.3903, 0.3111], ["O", 0.9417, 0.7971, 0.9198], ["Si", 0.6324, 0.4188, 0.2891], ["O", 0.2294, 0.4572, 0.9946], ["O", 0.3877, 0.6268, 0.8969], ["Si", 0.6166, 0.647, 0.3606], ["O", 0.5266, 0.6036, 0.7467], ["O", 0.6574, 0.057, 0.8576], ["O", 0.7622, 0.926, 0.7122], ["O", 0.9803, 0.3244, 0.2697], ["O", 0.7747, 0.5606, 0.629], ["O", 0.4125, 0.0728, 0.8298], ["O", 0.7318, 0.1883, 0.5044], ["O", 0.403, 0.4166, 0.8171], ["O", 0.9251, 0.5502, 0.2625], ["O", 0.5096, 0.087, 0.0277], ["O", 0.2921, 0.958, 0.3691], ["O", 0.3844, 0.8506, 0.9359], ["O", 0.4163, 0.5775, 0.2338], ["Si", 0.1568, 0.9727, 0.3579], ["Si", 0.1547, 0.3887, 0.9134], ["O", 0.5437, 0.0963, 0.4284], ["O", 0.0193, 0.6429, 0.4617], ["O", 0.4645, 0.1314, 0.233], ["O", 0.2058, 0.2576, 0.9143], ["Si", 0.9025, 0.4207, 0.317], ["O", 0.6065, 0.2547, 0.9208], ["Si", 0.0232, 0.0666, 0.5496], ["Si", 0.7385, 0.6755, 0.5552], ["Si", 0.4795, 0.1918, 0.3406], ["Pr", 0.3665, 0.5427, 0.4081], ["O", 0.1509, 0.4602, 0.7967], ["O", 0.8957, 0.5761, 0.9331], ["O", 0.1661, 0.4692, 0.4231], ["O", 0.7328, 0.0998, 0.0484], ["Si", 0.7054, 0.048, 0.7387], ["O", 0.0964, 0.0683, 0.4359], ["O", 0.8137, 0.351, 0.6089], ["Si", 0.4959, 0.6478, 0.6252], ["Si", 0.0997, 0.5587, 0.7095], ["O", 0.8296, 0.7729, 0.5765]]}, "run_times": ["r²SCAN and HSE06 on the channel's crystal in our DFT code (4 atoms): 11 s on 16 vCPUs (Intel Xeon).", "melt, quench and vibrations of the glass with PET-MAD, 6 runs (115 atoms): 2,128 to 2,393 s each on 4 vCPUs (AMD EPYC).", "r²SCAN relaxation of the glass in our DFT code, 6 runs (115 atoms): 228 to 1,319 s each on 16 vCPUs (Intel Xeon).", "levels of the glass in our DFT code, once with HSE06 and twice with dielectric-dependent PBE0, 6 runs (115 atoms): 410 to 557 s each on 16 vCPUs (Intel Xeon).", "melt and quench of the insulator on the channel with PET-MAD, 10 runs (295 atoms): 1,626 to 1,943 s each on 16 vCPUs (AMD EPYC, Intel Xeon).", "r²SCAN relaxation of the stack in our DFT code, 10 runs (385 atoms): 667 to 1,728 s each on 16 vCPUs (Intel Xeon)."]}